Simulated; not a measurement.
{"material": "amorphous Ge₂₈Se₅₅Te₁₇", "family": "selector and phase-change alloys", "design": {"base": "Se", "second": "Te", "second_percent": 17, "third": "Ge", "third_percent": 28, "fourth": null, "fourth_percent": 0}, "nominal_atomic_percent": {"Ge": 28.0, "Se": 55.0, "Te": 17.0}, "method": "One cell of this glass, which learned potentials quenched from the melt and DFT then relaxed. One cell's values scatter about the glass's. The melts were cooled under a load, which was chosen to bring six trial glasses near their measured densities. So fast a quench leaves more disorder than a real glass has, and the composition may really crystallise or unmix. VASP then calculated the cells in r²SCAN+rVV10 at one k-point, without spin. A learned potential proposes how the ions follow a strain or a field, and directions in which it slides are pinned. That can leave one cell's modulus a fifth too high. The moduli are Voigt's averages, an upper bound. Neighbours are counted within 0.4 Å of the sum of their covalent radii but not across four-membered rings, and their means are over the atoms. The mean bond length averages each kind of bond's median. The formation energy is from the elements' crystals and molecules, with no correction. The electrons' responses are plain r²SCAN's. The spectrum is of independent electrons on a finer mesh, with the empty bands raised by HSE06's shift. Tauc's line is fitted where α is 100,000 to 400,000 per cm. The index is at 1550 nm, from that spectrum alone. The index leaves out the defects' absorption, below the Tauc gap or under 0.25 eV in r²SCAN. A nearly gapless cell's index can be a fifth from the others'.", "check_against_measurements": {"summary": "Against measurements on chalcogenide films and glasses, this method's mean error, and its root-mean-square error in a change, were: density 3% low and 4% (32 cases, and 1 with no value); Young's modulus 14% low and 20% (32 cases); index 7% high and 11% (18 cases); dielectric constant κ 4% high and 24% (8 cases, and 2 with no value); Tauc gap 22% low and 29% (27 cases). Over amorphous materials of all sorts, they were 1% high and 2% for 50 bond lengths, and 1% high and 13% for 53 coordination numbers. Between like materials the Tauc gap did no better than predicting no change. There were too few cases to judge dielectric constant κ. No formation energy or thermal conductivity was compared.", "properties": {"density": {"bar": "met", "least_change_taken_as_resolved": "10%"}, "Young's modulus": {"bar": "missed, with an error in a change of 20%, against a bar of 13% and 44% for predicting no change", "least_change_taken_as_resolved": "22%"}, "refractive index": {"bar": "missed, with an error in a change of 11%, against a bar of 3.5% and 22% for predicting no change", "least_change_taken_as_resolved": "13%"}, "mean bond length": {"bar": "missed, with an error in a change of 2.7% among films, against a bar of 2% and 22% for predicting no change", "least_change_taken_as_resolved": "4%"}, "mean coordination number": {"bar": "missed, with an error in a change of 13% (15% among films), against a bar of 10% and 69% for predicting no change", "least_change_taken_as_resolved": "17%"}}, "failed": {"Tauc gap, between like materials": "an error in a change of 29%, against a bar of 9% and 24% for predicting no change"}}, "atoms_in_the_cell": {"Ge": 28, "Se": 55, "Te": 17}, "density_g_per_cm3": 4.531, "youngs_modulus_gpa": 18.545, "mean_coordination": 2.56, "mean_bond_length_angstrom": 2.443, "formation_energy_ev_per_atom": -0.135, "bulk_modulus_gpa": 13.39, "shear_modulus_gpa": 7.306, "failures": [], "structure_from_the_learned_potential": {"cubic_cell_side_angstrom": 14.697, "positions_angstrom": {"Ge": [[4.864, 7.304, 9.999], [3.055, 4.159, 10.104], [12.141, 13.587, 10.21], [6.75, 14.634, 2.519], [2.987, 14.151, 3.384], [11.609, 6.296, 9.677], [7.147, 13.409, 9.155], [14.15, 2.485, 13.837], [9.604, 2.257, 2.862], [1.003, 6.805, 2.033], [11.86, 9.927, 9.617], [1.677, 9.575, 14.133], [10.883, 8.26, 12.59], [7.995, 12.362, 0.898], [11.848, 14.331, 4.435], [2.101, 11.984, 1.368], [9.075, 0.526, 10.997], [6.462, 5.794, 12.749], [4.475, 5.315, 6.978], [3.356, 10.694, 10.885], [9.119, 9.908, 14.283], [0.071, 13.97, 8.68], [13.465, 11.529, 6.3], [12.508, 0.462, 1.621], [3.502, 13.411, 9.407], [7.607, 2.513, 13.8], [14.013, 5.298, 11.946], [13.746, 8.181, 4.701]], "Se": [[11.965, 13.013, 2.459], [13.926, 0.199, 14.489], [13.403, 7.264, 2.541], [5.235, 13.88, 4.21], [12.849, 0.642, 8.751], [10.625, 11.939, 9.323], [0.565, 13.079, 6.507], [10.893, 8.469, 0.253], [3.007, 6.312, 11.072], [5.34, 9.392, 11.07], [13.392, 10.449, 4.174], [12.108, 3.507, 7.223], [4.578, 7.625, 7.673], [13.909, 6.145, 9.53], [11.122, 14.605, 12.071], [6.896, 6.128, 10.461], [6.262, 13.895, 0.316], [10.459, 4.513, 8.514], [2.008, 0.521, 9.1], [2.687, 14.275, 1.036], [5.207, 7.553, 13.726], [2.14, 1.236, 4.69], [6.471, 4.215, 7.595], [2.579, 4.144, 7.797], [11.501, 12.917, 6.328], [2.009, 12.023, 3.746], [0.117, 11.076, 0.44], [7.289, 13.726, 11.521], [5.24, 14.473, 8.22], [12.632, 9.662, 11.848], [10.529, 1.526, 0.811], [6.193, 7.896, 4.379], [0.94, 3.324, 10.884], [9.81, 12.168, 14.124], [8.707, 9.05, 12.121], [3.677, 10.471, 0.375], [13.724, 3.977, 0.96], [11.151, 5.981, 12.023], [12.698, 3.106, 12.123], [10.312, 8.209, 9.02], [3.885, 12.85, 11.707], [9.899, 0.99, 4.858], [7.209, 2.298, 2.677], [1.693, 2.492, 12.968], [12.179, 7.043, 6.105], [1.455, 9.596, 11.755], [2.796, 11.266, 8.651], [7.324, 10.09, 1.092], [8.636, 13.304, 2.962], [8.713, 2.785, 11.606], [13.411, 1.32, 3.686], [5.249, 3.661, 13.071], [1.181, 7.668, 5.601], [1.352, 7.231, 14.417], [14.266, 12.602, 10.571]], "Te": [[7.99, 4.809, 5.562], [8.522, 5.139, 14.267], [13.883, 9.618, 8.027], [9.029, 0.35, 8.395], [5.056, 2.605, 10.733], [2.46, 8.387, 3.516], [5.737, 10.513, 4.497], [3.936, 5.017, 4.403], [7.427, 6.441, 1.95], [4.485, 2.332, 4.574], [12.528, 4.76, 4.98], [1.208, 4.204, 2.34], [7.205, 10.867, 8.472], [4.826, 6.137, 1.12], [7.946, 11.364, 5.864], [8.387, 7.522, 5.726], [10.197, 4.804, 3.11]]}}, "structure_relaxed_by_dft": {"cubic_cell_side_angstrom": 14.631, "positions_angstrom": {"Ge": [[4.913, 7.312, 9.865], [3.105, 4.175, 10.006], [11.93, 13.448, 10.121], [6.669, 14.605, 2.493], [2.899, 14.164, 3.478], [11.785, 6.208, 9.926], [6.983, 13.442, 9.028], [14.13, 2.334, 13.701], [9.635, 2.241, 2.786], [0.946, 6.73, 1.984], [11.766, 9.801, 9.677], [1.647, 9.642, 14.032], [10.905, 8.225, 12.748], [7.806, 12.322, 0.816], [11.796, 14.101, 4.329], [1.999, 12.097, 1.329], [8.951, 0.63, 10.883], [6.423, 5.888, 12.684], [4.601, 5.32, 6.871], [3.326, 10.663, 10.753], [8.953, 9.817, 14.277], [14.559, 13.847, 8.628], [13.302, 11.331, 6.271], [12.459, 0.266, 1.497], [3.369, 13.398, 9.267], [7.539, 2.588, 13.716], [14.076, 5.279, 12.187], [13.531, 7.902, 4.697]], "Se": [[11.877, 12.755, 2.351], [13.81, 0.019, 14.22], [13.288, 7.116, 2.463], [5.18, 13.839, 4.213], [12.621, 0.547, 8.625], [10.44, 11.74, 9.284], [0.445, 12.948, 6.463], [10.822, 8.581, 0.462], [3.032, 6.342, 10.942], [5.368, 9.435, 10.888], [13.234, 10.208, 4.173], [13.292, 3.793, 7.787], [4.627, 7.641, 7.535], [14.076, 6.552, 9.944], [10.968, 14.572, 11.956], [6.893, 6.077, 10.366], [6.03, 13.849, 0.33], [11.283, 4.06, 8.961], [1.823, 0.54, 9.063], [2.523, 14.43, 1.139], [5.124, 7.655, 13.598], [2.201, 1.25, 4.947], [6.663, 4.362, 7.463], [2.705, 4.103, 7.69], [11.36, 12.741, 6.251], [1.92, 12.01, 3.707], [0.052, 11.154, 0.339], [7.1, 13.821, 11.391], [5.074, 14.49, 8.061], [12.488, 9.798, 11.954], [10.502, 1.403, 0.732], [6.225, 7.972, 4.393], [0.989, 3.372, 10.816], [9.523, 12.083, 13.862], [8.654, 8.743, 12.19], [3.613, 10.629, 0.312], [13.712, 3.702, 1.001], [11.336, 5.935, 12.311], [12.709, 3.067, 12.008], [10.303, 7.962, 9.213], [3.836, 12.833, 11.558], [9.933, 0.941, 4.787], [7.203, 2.303, 2.63], [1.728, 2.276, 12.796], [11.932, 6.745, 6.059], [1.456, 9.545, 11.651], [2.667, 11.235, 8.543], [7.179, 10.05, 1.166], [8.587, 13.29, 2.824], [8.696, 2.887, 11.545], [13.434, 1.065, 3.552], [5.175, 3.736, 12.987], [1.077, 7.511, 5.59], [1.275, 7.3, 14.309], [14.072, 12.518, 10.562]], "Te": [[8.268, 4.929, 5.392], [8.396, 5.209, 14.304], [13.769, 9.49, 8.061], [8.877, 0.43, 8.282], [5.09, 2.654, 10.659], [2.329, 8.308, 3.524], [5.706, 10.58, 4.358], [3.959, 5.023, 4.312], [7.223, 6.588, 2.007], [4.537, 2.37, 4.56], [12.378, 4.318, 5.396], [1.277, 4.132, 2.271], [7.067, 10.91, 8.286], [4.684, 6.257, 1.065], [7.924, 11.446, 5.721], [8.606, 7.649, 5.464], [10.318, 4.694, 2.905]]}}, "run_times": ["melt and quench on a learned NEP in LAMMPS, and an anneal on PET-MAD-S 1.6, 6 runs (100 atoms): 861 to 904 s each on 4 vCPUs (AMD EPYC).", "r²SCAN+rVV10 relaxation in VASP, 6 runs (100 atoms): 657 to 1,911 s each on 16 vCPUs (AMD EPYC).", "r²SCAN response to a field in VASP, 4 runs (100 atoms): 1,183 to 3,180 s each on 16 vCPUs (AMD EPYC, Intel Xeon).", "r²SCAN+rVV10 force constants in VASP, 4 runs (100 atoms): 715 to 1,008 s each on 16 vCPUs (AMD EPYC, Intel Xeon).", "r²SCAN+rVV10 elastic constants in VASP, 6 runs (100 atoms): 695 to 1,148 s each on 16 vCPUs (AMD EPYC, Intel Xeon).", "HSE06 levels in VASP, 4 runs (100 atoms): 151 to 317 s each on 16 vCPUs (AMD EPYC, Intel Xeon).", "r²SCAN optical spectrum in VASP, 4 runs (100 atoms): 425 to 828 s each on 16 vCPUs (AMD EPYC, Intel Xeon)."]}